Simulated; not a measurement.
{"formula": "ScBe13", "space_group": "Fm-3c", "property": "optical response and colour of a metal", "method": {"name": "r²SCAN", "program": "dft", "known_error": "In our tests on 21 metals, its reflectance near 633 nm missed the measured one by 4 percentage points in the median, but by 19 to 28 in copper, TiN and AuAl₂, and in an earlier test by 38 in VN."}, "notes": ["The spectrum is that of independent particles, without local fields or spin–orbit coupling. The free electrons' damping isn't calculated, but taken as 0.1 eV. The transitions between bands are smeared by 0.1 eV, and their lifetimes, which would smooth peaks and dips, are left out.", "A reflectance is a flat surface's at normal incidence, and the colour is that of its mirror reflection in daylight. They and ε are means over polarisations. The film is free-standing and has that mean ε, and the sunlight is AM1.5G. The sphere is far smaller than the wavelength, and a value for a range is a mean over photon energy.", "The lowest plasmon is taken as the first energy at which ε₁ rises through zero with an ε₂ under 2, or under 5 if that zero is sharp. The strongest peak of energy loss can lie far higher. Over 8 eV ε₁ often grazes zero, so the plasmon can be many eV wide, and another zero could have counted. Its energy hasn't been tested against measurement."], "structure": {"cell": {"a": 10.03}, "sites": [["Sc", "8a", 0.25, 0.25, 0.25], ["Be", "8b", 0, 0, 0], ["Be", "96i", 0, 0.115, 0.1775]], "relaxed_in": "r²SCAN", "starting_structure": "a calculated one from the Materials Project"}, "values": {"unscreened_plasma_energy_of_free_electrons_eV": 4.17, "lowest_plasmon_eV": 18.1, "interband_onset_eV": null, "reflectance_percent": {"450 nm": 47, "550 nm": 49, "633 nm": 49, "650 nm": 49}, "permittivity_at_633_nm": {"ε1": 4.5, "ε2": 19}, "interband_ε2": {"0.5 eV": 47, "0.75 eV": 17, "1 eV": 16, "1.25 eV": 12, "1.5 eV": 14, "2 eV": 18, "3 eV": 13, "5 eV": 9.5}, "colour_CIELAB": {"L*": 75, "a*": -1, "b*": 2, "C*": 2}, "sunlight_absorbed_by_an_opaque_piece_percent": 46, "daylight_through_a_10_nm_film_percent": 25, "absorption_of_a_small_sphere_in_water_um2_per_um3": {"400 to 700 nm": 15, "700 to 1350 nm": 8.0}, "mean_interband_ε2_from_800_to_2500_nm": 17}, "ground_state": {"method": "r²SCAN", "program": "dft", "energy_above_hull_meV_per_atom": 0, "magnetic_order": "none"}, "notes_on_the_results": {"notes": ["The mean ε₁ first rises through zero at 1.34 eV, but with an ε₂ of 13 that is too damped to count as a plasmon. The lowest zero that is sharp, or has little loss, is the plasmon at 18.10 eV.", "Up to 8 eV, the mean ε₂ of the transitions between bands has local peaks of 18 at 2.0 eV and 17 at 4.2 eV. It is already over 1 at 0.3 eV, the lowest energy that is looked at, so no onset is given. A clear window, in which it stays under 1 just above the plasmon, is looked for only where the plasmon lies under 5 eV.", "Between 0.5 and 5 eV, a small sphere of it in water absorbs with its most prominent peak at 1.29 eV, where its cross-section for each volume is 11 μm² per μm³ and ε is −2.0 + 13i. By 5 eV that cross-section has risen further, to 56. The sphere's plasmon needs ε₁ near −3.5 and a small ε₂."]}, "run_times": {"this_property": ["r²SCAN single point with independent-particle optics (28 atoms, 6×6×6 k-mesh, 98 empty bands): 4.6 min on 4 vCPUs (AMD EPYC)."]}}